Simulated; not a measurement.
{"material": "anatase TiO₂ with 1 Al for Ti and 1 interstitial Li in 8 formula units, in the lowest arrangement found, stress-free", "wanted": "its permittivity, soft modes and gap, as a capacitor's dielectric", "series": ["anatase TiO₂ with 1 Al for Ti in 8 formula units, made neutral, in the lowest arrangement found, stress-free: what makes it neutral changes", "anatase TiO₂ with n times 1 Al for Ti and 1 interstitial Li, in the lowest arrangement found, stress-free: the share changes", "anatase TiO₂ with 1 M for Ti and 1 interstitial Li in 8 formula units, in the lowest arrangement found, stress-free: M changes"], "method": "Plane-wave PAW DFT in VASP 6.6.1 (a patched build, r10), at 0 K and without spin, in a neutral periodic cell, Ti₇AlLiO₁₆. It has a cutoff of 600 eV, mostly the GW potentials, a correction for Pulay stress, and 8 k-points, moved a quarter of a step off Γ. The learned potential PET-MAD relaxed all 4 distinct arrangements of the added and missing atoms. It then searched for distortions from 37 shaken starts, and PBEsol relaxed its lowest 2 minima and went on from the lowest. As the cell repeats, its added Al and Li atoms form endless rows of sites under 4 Å apart. Each functional relaxed the atoms and the lattice itself, and went on downhill wherever a vibration at Γ was unstable, alone or with a strain, whose stiffness was taken from the learned potential. So only distortions with this cell's period were tried. Force constants are by central differences: along all 72 directions in PBEsol, and along the soft and polar ones (13 in r²SCAN+rVV10 and 16 in the LDA) in the others, with PBEsol's between the rest. Optical permittivities and Born charges are by perturbation theory, which VASP doesn't have for meta-GGAs. So each permittivity that is labelled r²SCAN+rVV10 has that functional's structure and forces, but PBEsol's optical part and Born charges on that structure. For fields of 1 MV/cm, the atoms are relaxed at fixed strain under the field's forces on their zero-field Born charges, with the symmetry that the field leaves. Gaps are on a finer mesh through Γ. A hybrid's is for the r²SCAN+rVV10 structure, as PBEsol's gap there plus the hybrid's change from it on a coarse mesh. The dielectric-dependent hybrid is PBE0 with its share of exact exchange set to 1 over PBEsol's mean optical permittivity there.", "definitions": "Permittivities are relative and at fixed strain, for one domain with classical ions at 0 K, and have no part from moving walls, hopping defects or carriers. a, b and c are the conventional axes of the ideal anatase structure, as this cell deforms them. Where it shears them, values along a, b and c are along the three perpendicular directions that lie nearest to them. A mean is a third of the trace. A numerical range is for every force constant being 0.1 eV/Å² stiffer or softer, and a permittivity is given as over a value where a direction that carries a dipole is too flat to resolve. The permittivity between two fields is the change in electric displacement over the change in field, each applied to the relaxed cell. An axis's soft mode is the lowest transverse vibration that gives at least a tenth of the ions' permittivity along it, or else the one that gives most. Where several give about a tenth, a slight change in the forces can change which that is. A negative frequency is an imaginary one. A polar distortion is one that allows a polarisation which the ions on their ideal sites wouldn't, and may be only a dopant's off-centring. Shifts are from the nearest ideal sites, less the anions' mean shift. Their polarisation has no part from the electrons, and includes that of the atoms that move around a dopant or vacancy, which isn't ferroelectricity. Space groups hold within 0.012 Å, and coordinations are Hoppe's effective ones. A cell's framework is the bonds of the cations on Ti's sites, up to 1.3 times each one's mean length. The cell counts as its phase while it keeps most of the ideal framework's bonds, gains few others, and keeps roughly its shape, so it may be tilted, distorted, or rebuilt around a dopant.", "known_errors": ["Against measurements, where the first method is judged by marks that were set beforehand. In these checks alone, a cell with any polar distortion counts as having a 1/ε of 0, since none of the measured crystals is ferroelectric.", "1/ε of rutile, anatase, SnO₂ and GeO₂ at room temperature, in r²SCAN+rVV10, PBEsol and the LDA: 7 values are off by a mean 27%, 31% and 21%, or with signs −23%, −31% and −19% (mark 20%). That misses.", "1/ε of rutile, titanates and BaZrO₃ under 50 K, in r²SCAN+rVV10, PBEsol and the LDA: 6 values are off by a mean 32%, 49% and 31%, or with signs −27%, −49% and −2.7% (mark 20%). That misses.", "1/ε between undoped oxides or their axes, in r²SCAN+rVV10, PBEsol and the LDA: 20 changes are off by 23%, 24% and 26% of their mean size (mark 50%); the sign is right in 20, 20 and 20 of 20 (mark 80%). That passes. Scored again afterwards, with each polar cell's own permittivity: 20 changes are off by 24%, 26% and 26% of their mean size; the sign is right in 20, 19 and 20 of 20.", "1/ε with doping or alloying, in rutile, perovskites and MgO, where Al in rutile has only a sign, in r²SCAN+rVV10, PBEsol and the LDA: 7 changes are off by 132%, 122% and 136% of their mean size (mark 50%); the sign is right in 8, 5 and 7 of 10 (mark 80%). That misses. Scored again afterwards, with each polar cell's own permittivity: 7 changes are off by 62%, 72% and 63% of their mean size; the sign is right in 8, 6 and 7 of 10.", "SrTiO₃'s permittivity between ±1 MV/cm at room temperature, from a fit that is probably extrapolated, and which of two directions in rutile a field lowers more, in r²SCAN+rVV10, PBEsol and the LDA: 1 value is off by 39%, 54% and 17%, or with signs 39%, 54% and 17% (mark 30%); the sign is right in 1, 1 and 1 of 1 (mark 100%). That misses.", "Undoped oxides' soft modes at room temperature, in r²SCAN+rVV10, PBEsol and the LDA: 11 values are off by a mean 17%, 27% and 15%, or with signs −14%, −27% and −9% (mark 15%). That misses.", "Undoped oxides' lattice constants at room temperature, in r²SCAN+rVV10, PBEsol and the LDA: 12 values are off by a mean 0.2%, 0.3% and 1.2%, or with signs −0.2%, −0.3% and −1.2% (mark 0.5%). That passes.", "Undoped oxides' optical permittivity, which for the first method is PBEsol's on its structure, in r²SCAN+rVV10, PBEsol and the LDA: 7 values are off by a mean 15%, 16% and 15%, or with signs 15%, 16% and 15% (mark 10%). That misses.", "Undoped oxides' gaps, mostly optical ones, in HSE06, the dielectric-dependent hybrid, r²SCAN+rVV10, PBEsol and the LDA: 18 values are off by a mean 8%, 6%, 29%, 42% and 40%, or with signs −2.6%, 3.0%, −29%, −42% and −40% (mark 10%); 11 changes are off by 38%, 20%, 38%, 48% and 43% of their mean size (mark 50%); the sign is right in 10, 11, 10, 9 and 10 of 11 (mark 80%). That passes.", "A ferroelectric cell's permittivity is that of one frozen domain. So a dopant or strain that makes it more polar can lower it here, and yet raise it at room temperature, by bringing the Curie point nearer. No such permittivity has a check against measurements.", "A finer k-mesh moved a soft mode's force constant by up to 0.1 eV/Å² in rutile, anatase and SrTiO₃, which is about 3% of a permittivity of 100, and 30% of one of 1,000. Equivalent axes can differ by as much. Four cases were repeated whole on finer meshes, which moved their gaps by under 1%.", "In the first 63 repeats in Quantum ESPRESSO, with other potentials, PBEsol's 1/ε differed by a median 3%. Soft crystals differed more: KTaO₃'s permittivity was about 330 here and 2,500 there, and BaO's 109 and 75.", "A doped cell is one arrangement, and not an average over them. So the arrangement, and the cell's shape, can decide the sign of a change, and of a trend with the share.", "The learned potential slightly favours polar forms. Of the first 135 cells that were searched again from another seed, two ended lower, by 1 and 4 meV per formula unit. "], "static_permittivity_along_a_b_c": {"r²SCAN+rVV10": [56.0, 56.0, 32.2], "PBEsol": [63.9, 63.9, 32.6], "LDA": [50.8, 50.8, 31.6]}, "mean_static_permittivity": {"r²SCAN+rVV10": 48.1, "PBEsol": 53.4, "LDA": 44.4}, "optical_permittivity_along_a_b_c": {"PBEsol on the r²SCAN+rVV10 structure": [6.34, 6.34, 5.81], "PBEsol": [6.32, 6.32, 5.8], "LDA": [6.35, 6.35, 5.8]}, "along b (the most polarisable axis in PBEsol)": {"static_permittivity's_numerical_range": {"r²SCAN+rVV10": [55.1, 56.9], "PBEsol": [62.5, 65.3], "LDA": [50.0, 51.5]}, "permittivity_between_fields_of_±1_MV_per_cm": {"r²SCAN+rVV10": 55.4, "PBEsol": 62.5, "LDA": 50.4}, "polarisation_gained_in_each_field_uC_per_cm2": {"r²SCAN+rVV10": [4.82, 4.82], "PBEsol": [5.45, 5.45], "LDA": [4.38, 4.38]}, "energy_stored_in_each_field_J_per_cm3": {"r²SCAN+rVV10": [2.4, 2.4], "PBEsol": [2.69, 2.69], "LDA": [2.18, 2.18]}}, "soft_mode_along_a_b_c_per_cm": {"r²SCAN+rVV10": [199, 199, 76], "PBEsol": [190, 190, 77], "LDA": [227, 227, 72]}, "its_share_of_the_ions'_permittivity": {"r²SCAN+rVV10": [0.12, 0.12, 0.3], "PBEsol": [0.12, 0.12, 0.26], "LDA": [0.16, 0.16, 0.3]}, "the_cell's_lowest_and_highest_optical_vibration_per_cm": {"PBEsol": [77, 804]}, "gap_eV": {"r²SCAN+rVV10": 2.46, "PBEsol": 2.06, "LDA": 2.03, "HSE06": 3.61, "dielectric-dependent hybrid": 3.53}, "dielectric-dependent_hybrid's_share_of_exact_exchange": 0.162, "space_group": {"r²SCAN+rVV10": "P222", "PBEsol": "P222", "LDA": "P222"}, "a_b_c_A": {"r²SCAN+rVV10": [3.788, 3.788, 9.388], "PBEsol": [3.785, 3.785, 9.421], "LDA": [3.756, 3.756, 9.333]}, "angles_deg": {"r²SCAN+rVV10": [90.0, 90.0, 89.8], "PBEsol": [90.0, 90.0, 89.8], "LDA": [90.0, 90.0, 89.8]}, "volume_per_formula_unit_A3": {"r²SCAN+rVV10": 33.67, "PBEsol": 33.75, "LDA": 32.92}, "mean_polar_shift_of_Ti_along_a_b_c_A": {"r²SCAN+rVV10": [0.0, 0.0, 0.0], "PBEsol": [0.0, 0.0, 0.0], "LDA": [0.0, 0.0, 0.0]}, "what_explains_them_in_r²SCAN+rVV10": {"by_element": {"Ti": {"mean_bond_A": 1.948, "shortest_bond_A": 1.915, "coordination": 6.0, "largest_shift_A": 0.03, "mean_PBEsol_born_charge_along_a_b_c_e": [6.35, 6.35, 5.48]}, "Al": {"mean_bond_A": 1.905, "shortest_bond_A": 1.904, "coordination": 6.0, "largest_shift_A": 0.0, "mean_PBEsol_born_charge_along_a_b_c_e": [3.57, 3.57, 3.58]}, "O": {"largest_shift_A": 0.07, "mean_PBEsol_born_charge_along_a_b_c_e": [-3.06, -3.06, -2.69]}, "Li": {"mean_bond_A": 1.88, "shortest_bond_A": 1.88, "coordination": 4.0, "largest_shift_A": 0.0, "mean_PBEsol_born_charge_along_a_b_c_e": [0.97, 0.97, 1.09]}}, "framework's_bonds": {"ideal": 48, "lost": 0, "new": 0}, "valence_edge": {"over_the_mean_potential_at_the_oxygen_cores_eV": 122.32, "elements'_shares": {"O": 0.97}}, "conduction_edge": {"over_the_mean_potential_at_the_oxygen_cores_eV": 124.78, "elements'_shares": {"Ti": 0.98}}}, "changes": {"from": "anatase TiO₂, stress-free", "1000 over the mean static permittivity": {"r²SCAN+rVV10": -0.2, "PBEsol": -0.6, "LDA": 0.1, "methods_agree_on_the_sign": "too close to tell"}, "the permittivity between fields of ±1 MV/cm along the most polarisable axis": {"r²SCAN+rVV10": -1.9, "PBEsol": -0.1, "LDA": -2.7, "methods_agree_on_the_sign": "too close to tell"}, "the gap, in eV": {"r²SCAN+rVV10": -0.09, "PBEsol": -0.08, "LDA": -0.08, "HSE06": -0.08, "dielectric-dependent hybrid": 0.03, "methods_agree_on_the_sign": "no"}}, "r²SCAN+rVV10_structure": {"cell_A": [[3.795, 3.795, 0.0], [3.78, -3.78, 0.0], [0.0, 0.0, -9.388]], "fractional_positions": {"Ti": "0.0016 0.5055 0.5014; 0.4984 0.9945 0.5014; 0.2500 0.2500 0.2500; 0.0016 0.9945 0.9986; 0.7500 0.2500 0.7500; 0.7500 0.7500 0.2500; 0.4984 0.5055 0.9986", "Al": "0.2500 0.7500 0.7500", "O": "0.0011 0.5008 0.2911; 0.0087 0.4968 0.7138; 0.0087 0.0032 0.7862; 0.4989 0.9992 0.2911; 0.2500 0.2500 0.0379; 0.2500 0.2500 0.4621; 0.4913 0.0032 0.7138; 0.0011 0.9992 0.2089; 0.2500 0.7500 0.5468; 0.2500 0.7500 0.9532; 0.4913 0.4968 0.7862; 0.7500 0.2500 0.5421; 0.7500 0.7500 0.0400; 0.7500 0.7500 0.4600; 0.7500 0.2500 0.9579; 0.4989 0.5008 0.2089", "Li": "0.2500 0.2500 0.7500"}}, "run_times": ["a search with the learned potential PET-MAD (25 atoms): 167 s on 16 vCPUs (AMD EPYC).", "PBEsol relaxation in VASP, 3 runs (25 atoms): 143 to 289 s each on 16 vCPUs (AMD EPYC).", "PBEsol forces on displaced atoms in VASP, 2 runs (25 atoms): 860 to 1,111 s each on 16 vCPUs (AMD EPYC).", "r²SCAN+rVV10 relaxation in VASP (25 atoms): 785 s on 16 vCPUs (Intel Xeon).", "PBEsol permittivity and Born charges by perturbation theory in VASP, 2 runs (25 atoms): 395 to 702 s each on 16 vCPUs (AMD EPYC).", "r²SCAN+rVV10 forces on displaced atoms in VASP, 2 runs (25 atoms): 856 to 956 s each on 16 vCPUs (AMD EPYC).", "r²SCAN+rVV10 relaxation under constant forces in VASP (25 atoms): 1,029 s on 16 vCPUs (AMD EPYC).", "r²SCAN+rVV10 levels on a fine mesh in VASP (25 atoms): 352 s on 16 vCPUs (Intel Xeon).", "PBEsol relaxation under constant forces in VASP (25 atoms): 219 s on 16 vCPUs (AMD EPYC).", "PBEsol levels on a fine mesh in VASP, 2 runs (25 atoms): 367 to 381 s each on 16 vCPUs (AMD EPYC).", "LDA relaxation in VASP (25 atoms): 160 s on 16 vCPUs (AMD EPYC).", "LDA forces on displaced atoms in VASP, 2 runs (25 atoms): 150 to 502 s each on 16 vCPUs (AMD EPYC).", "LDA permittivity and Born charges by perturbation theory in VASP (25 atoms): 553 s on 16 vCPUs (AMD EPYC).", "LDA relaxation under constant forces in VASP (25 atoms): 172 s on 16 vCPUs (AMD EPYC).", "LDA levels on a fine mesh in VASP (25 atoms): 295 s on 16 vCPUs (AMD EPYC).", "HSE06 single point in VASP (25 atoms): 546 s on 32 vCPUs (AMD EPYC).", "dielectric-dependent hybrid single point in VASP (25 atoms): 585 s on 32 vCPUs (AMD EPYC)."]}